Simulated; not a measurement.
{"formula": "MnCoSi0.25Ge0.75", "space_group": "Pnma", "property": "random alloy", "of": {"alloy": "MnCoSi1-xGex", "x": 0.75}, "method": {"name": "r²SCAN on a special quasirandom cell of 60 atoms, at 0 K and without the entropy of mixing", "program": "The DFT code, and icet 4.0 for the arrangement", "known_error": "We have no test on such alloys, and in our tests on eight alloys of two metals, the mixing energy missed the measured or fitted one by 17 meV per atom on average, and by 48 in Cu–Au."}, "notes": ["The cell's spins were started in the ferromagnetic order that was found for MnCoGe, but any on Si as they lie in MnCoSi. No other start was tried, so a lower state may exist, and a real alloy's spins may be disordered. The mixing energy is taken from each end member's own lowest state, which for MnCoSi is ferromagnetic.", "In our tests on metals, r²SCAN made strong magnets' moments 14% too large on average, and gave moments to many that have no magnetic order, which can also shift a mixing energy.", "The distances are means over each shared site's 9 nearest atoms.", "r²SCAN puts the magnetic metals Cr, Fe and Co too low in energy beside many of their compounds, so one that has been made can seem unstable, most of all where that element is among its competing phases. In our tests, the formation energies of CoSb, Co₂P, Zr₂Co, HfCo₂, FeGe, FeSi and Cr₃Si lay about 0.1 to 0.2 eV per atom above measured ones, but those of Pt's alloys with Cr or Fe (CrPt₃, FePt, FePt₃ and Fe₃Pt) lay about as far below."], "values": {"mixing_energy_meV_per_atom": 1.1, "interaction_parameter_eV_per_shared_site": 0.018, "formation_energy_eV_per_atom": -0.28, "net_spin_moment_μB_per_atom": 1.33, "mean_sizes_of_spin_moments_in_atomic_spheres_μB": {"Mn": 3.49, "Co": 0.77, "Ge": 0.09, "Si": 0.11}, "density_g_per_cm3": 7.63, "volume_Å3_per_atom": 12.73, "volume_above_vegards_law_percent": 0.0, "mean_nearest_neighbour_distances_Å": {"Mn–Si": 2.58, "Mn–Ge": 2.61, "Co–Si": 2.25, "Co–Ge": 2.32}}, "structure": {"cell": {"a": 5.869, "b": 3.793, "c": 6.862}, "sites": [["Mn", "4c", 0.0155, 0.25, 0.1914], ["Co", "4c", 0.1614, 0.25, 0.5579], [{"Si": 0.25, "Ge": 0.75}, "4c", 0.2724, 0.25, 0.8805]], "relaxed_in": "r²SCAN", "starting_structure": "one between the relaxed MnCoSi and MnCoGe, both begun in the structure of MnCoSi, which is a measured one from the Crystallography Open Database"}, "ground_state": {"method": "r²SCAN", "program": "dft", "energy_above_hull_meV_per_atom": 30}, "notes_on_the_results": {"notes": ["Among measured and predicted phases the hull is of MnCoGe (Ima2), Co2MnSi (Fm-3m), Mn5Ge3 (P6_3/mcm) and Ge, and lies 29 meV per atom below the end members in this structure, from which the mixing energy is taken.", "The mixing energy takes the end members on the cell's own k-points, and would be 1.2 meV per atom with them on their usual meshes. In our tests on small cells of metals, the k-points left errors of up to 4 meV per atom in the mixing energy.", "The structure is the supercell's average, in MnCoSi's symmetry, and the atoms lie up to 0.07 Å from its sites. A learned potential took the relaxation's first steps, and DFT finished it.", "The formation energy is relative to antiferromagnetic δ-Mn (lower in r²SCAN than its usual form), ferromagnetic fcc Co (lower in r²SCAN than its usual form), diamond Ge and diamond Si."]}, "run_times": {"this_property": ["r²SCAN single point, 13 runs (spin-polarised): from 12 s (12 atoms, 72 k-points) to 64 s (12 atoms, 600 k-points) on 4 vCPUs, summing to 7.6 min.", "r²SCAN single point, 2 runs (24 atoms, spin-polarised): 3 s (160 k-points, light settings) and 4 s (300 k-points) on one H100 GPU.", "r²SCAN relaxation (12 atoms, 280 k-points, spin-polarised, 6 steps): 15 s on 16 vCPUs (AMD EPYC).", "r²SCAN relaxation, 2 runs (12 atoms, spin-polarised): 46 s (600 k-points, 5 steps) and 84 s (280 k-points, 6 steps) on 4 vCPUs.", "r²SCAN relaxation (24 atoms, 175 k-points, spin-polarised, 6 steps): 5 s on one H100 GPU.", "r²SCAN single point, 4 runs (spin-polarised, light settings): from 2.2 min (12 atoms, 320 k-points) to 2.8 min (24 atoms, 160 k-points) on 4 vCPUs (Intel Xeon 6975P-C), summing to 10 min.", "r²SCAN single point with band energies (12 atoms, 600 k-points, bands at 256 k-points, spin-polarised): 4 s on one H100 GPU.", "r²SCAN single point with band energies (12 atoms, 600 k-points, bands at 8 k-points, spin-polarised): 47 s on 4 vCPUs (Intel Xeon 6975P-C).", "The learned potential PET-OMat, first guess at the structure, which DFT may not use (12 atoms): 13 s on 4 vCPUs (AMD EPYC).", "r²SCAN single point (12 atoms, 60 k-points, spin-polarised): 23 s on 4 vCPUs (Intel Xeon).", "r²SCAN single point, 22 runs (spin-polarised): from 6 s (12 atoms, 280 k-points, light settings) to 5.4 min (60 atoms, 140 k-points) on 16 vCPUs, summing to 17 min.", "r²SCAN relaxation, 4 runs (spin-polarised): from 18 s (12 atoms, 240 k-points, 6 steps) to 4.6 min (60 atoms, 48 k-points, 6 steps) on 16 vCPUs, summing to 6.0 min.", "r²SCAN single point with band energies, 3 runs (12 atoms, 540 k-points, spin-polarised): from 23 s (bands at 9 k-points) to 35 s (bands at 256 k-points) on 16 vCPUs, summing to 85 s.", "The learned potential PET-OMat, relaxations of the shaken end members, with the choice of their supercell (60 atoms): 26 s on 4 vCPUs (AMD EPYC).", "icet and the learned potential PET-OMat, search for a special quasirandom structure, and its relaxation to start DFT from (60 atoms): 23 s on 4 vCPUs (AMD EPYC).", "Together these used 8.1 vCPU-hours and 15 s of an H100.", "Its runs, timed or not, include those on its pure end members."]}}